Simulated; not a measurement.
{"formula": "Ge2Sb2Te5", "space_group": "P-3m1", "property": "electric field gradients and quadrupole couplings", "method": {"name": "r²SCAN+rVV10", "program": "dft", "known_error": "In our tests on 74 crystals, 83 quadrupole couplings of various elements lay typically 10% from the measured ones, and within 25% four times in five, though small ones can be far off."}, "notes": ["The gradients are for atoms at rest. Vzz is the tensor's principal value of largest size. A coupling is the size of eQVzz/h, for the isotope's tabulated quadrupole moment Q (Stone, IAEA, INDC(NDS)-0833, 2021). A site's number counts its element's sites in the structure's order.", "Spin–orbit coupling is left out, which can move the gradients at and beside Sb and Te. In our tests it moved some heavy elements' by next to nothing, and Bi's in Bi₂Se₃ by over half.", "The remaining notes are on the crystal's structure and ground state.", "A crystal with this formula and space group has been made, but this one began from another, predicted structure, and needn't have the same arrangement of atoms.", "Without spin–orbit coupling, a narrow gap in r²SCAN+rVV10 of a compound of Sb, Te, Hg or Tl can be too wide as well as too narrow.", "With spin–orbit coupling a gap in r²SCAN+rVV10 is usually too narrow, so it needn't be nearer the real one than the gap without."], "values": {"sites": {"Ge": {"Vzz_1e21_V_per_m2": 0.28, "asymmetry": 0.0, "isotope": "73Ge", "quadrupole_coupling_size_MHz": 1.32, "highest_NQR_line_MHz": 0.22}, "Sb": {"Vzz_1e21_V_per_m2": 0.58, "asymmetry": 0.0, "Vzz_axis": "along c", "isotope": "121Sb", "quadrupole_coupling_size_MHz": 7.58, "highest_NQR_line_MHz": 2.27}, "Te1": {"Vzz_1e21_V_per_m2": -1.17, "asymmetry": 0.0}, "Te2": {"Vzz_1e21_V_per_m2": -2.84, "asymmetry": 0.0}, "Te3": {"Vzz_1e21_V_per_m2": 6.14, "asymmetry": 0.0}}}, "structure": {"cell": {"a": 4.245, "c": 17.226}, "sites": [["Ge", "2d", "1/3", "2/3", 0.0992], ["Sb", "2c", 0, 0, 0.3133], ["Te", "1a", 0, 0, 0], ["Te", "2d", "1/3", "2/3", 0.4125], ["Te", "2d", "1/3", "2/3", 0.8039]], "relaxed_in": "r²SCAN+rVV10", "starting_structure": "a calculated one from the Materials Project"}, "ground_state": {"method": "r²SCAN+rVV10", "program": "dft", "energy_above_hull_meV_per_atom": 17, "magnetic_order": "none"}, "notes_on_the_results": {"notes": ["By Löwdin's projections, Sb's p orbital along the axis of Vzz holds 0.92 electrons, and the two across it 0.93 each on average. These counts move charge from anions to cations, so they compare only between sites with like neighbours, and to about 0.03 electron. In our tests an imbalance of under 0.2 electron followed the gradient poorly."]}, "run_times": {"this_property": ["r²SCAN+rVV10 single point with electric field gradients (9 atoms, 225 k-points): 9 s on 4 vCPUs (AMD EPYC).", "r²SCAN+rVV10 single point (9 atoms, 225 k-points): 26 s on 4 vCPUs (AMD EPYC).", "Together these used 2.3 vCPU-minutes."]}}